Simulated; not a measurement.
{"formula": "C24H38N4NiO4P2S4", "space_group": "P-1", "property": "Bader charges", "method": {"name": "r²SCAN+rVV10, with Bader's analysis of the density", "program": "our DFT code", "known_error": "In our tests on over 100 crystals, our DFT code's and VASP's mean charges of an element differed by 0.01 e in the median, and by about 0.3 e at most, in perchlorates, where our DFT code's match a calculation with all the electrons."}, "notes": ["Sites are numbered by element in the order of the structure's list, and are given only where an element's atoms differ by 0.05 e or more.", "A Bader charge is not an oxidation state: in a salt it's usually smaller, and in an alloy it also counts how the atoms share the space.", "Our own script averages the atoms' charges, and gives any maximum of the density on a bond between two like atoms of a non-metal or metalloid to those atoms.", "The remaining notes are on the crystal's structure and ground state.", "Without a U, the gap in r²SCAN+rVV10 of a compound with moments on an open d shell can be several times too narrow.", "r²SCAN+rVV10 can choose the wrong magnetic order, or give one to a crystal that really has none."], "caution": "The crystal's structure or ground state is in some doubt; see the notes after the results.", "values": {"mean_charges_e": {"N": -1.07, "H": 0.04, "Ni": 1.02, "C": 0.21, "P": 2.88, "O": -1.36, "S": -0.95}, "charges_of_unlike_sites_e": {"N1": -1.31, "N2": -0.82, "H1": 0.05, "H2": 0.09, "H3": 0.02, "H4": 0.1, "H5": 0.01, "H6": 0.02, "H7": 0.05, "H8": 0.04, "H9": 0.03, "H10": 0.1, "H11": 0.08, "H12": 0.03, "H13": 0.02, "H14": 0.02, "H15": 0.02, "H16": 0.09, "H17": 0.01, "H18": 0.01, "H19": 0.04, "C1": 0.54, "C2": -0.01, "C3": -0.04, "C4": 0.44, "C5": 0.54, "C6": -0.03, "C7": -0.01, "C8": -0.01, "C9": 0.45, "C10": 0.0, "C11": 0.68, "C12": -0.01}, "mean_basin_volumes_Å3": {"N": 13.8, "H": 6.9, "Ni": 10.1, "C": 9.9, "P": 5.7, "O": 14.4, "S": 31.9}}, "structure": {"cell": {"a": 8.47, "b": 8.676, "c": 11.058, "alpha": 88.52, "beta": 81.5, "gamma": 89.47}, "sites": [["N", "2i", 0.1298, 0.1625, 0.8877], ["N", "2i", 0.4756, 0.4397, 0.5402], ["H", "2i", -0.0062, 0.7806, 0.5235], ["H", "2i", 0.0322, 0.6642, 0.0616], ["H", "2i", 0.0145, 0.6964, 0.3772], ["H", "2i", 0.1038, 0.53, 0.7898], ["H", "2i", 0.1468, 0.6427, 0.4805], ["H", "2i", 0.1585, 0.4763, 0.2395], ["H", "2i", 0.1971, 0.9797, 0.5654], ["H", "2i", 0.2752, 0.8226, 0.3182], ["H", "2i", 0.2878, 0.2973, 0.0846], ["H", "2i", 0.3053, 0.0049, 0.8274], ["H", "2i", 0.3079, 0.5949, 0.6211], ["H", "2i", 0.3329, 0.4798, 0.3098], ["H", "2i", 0.3589, 0.8511, 0.5233], ["H", "2i", 0.3352, 0.5611, 0.1609], ["H", "2i", 0.3546, 0.0336, 0.4477], ["H", "2i", 0.4507, 0.1803, 0.6689], ["H", "2i", 0.4251, 0.6209, 0.9148], ["H", "2i", 0.4333, 0.7142, 0.7694], ["H", "2i", 0.4558, 0.8224, 0.8999], ["Ni", "1a", 0, 0, 0], ["C", "2i", 0.0761, 0.307, 0.878], ["C", "2i", 0.0792, 0.7388, 0.4477], ["C", "2i", 0.1516, 0.414, 0.7946], ["C", "2i", 0.1922, 0.8658, 0.3956], ["C", "2i", 0.2644, 0.1218, 0.8152], ["C", "2i", 0.2812, 0.9378, 0.4888], ["C", "2i", 0.2871, 0.3696, 0.7149], ["C", "2i", 0.2883, 0.4668, 0.223], ["C", "2i", 0.3388, 0.3126, 0.169], ["C", "2i", 0.3455, 0.2198, 0.7277], ["C", "2i", 0.3581, 0.4784, 0.6214], ["C", "2i", 0.4828, 0.7129, 0.8551], ["P", "2i", 0.1469, 0.0737, 0.22], ["O", "2i", 0.0934, 0.9851, 0.3461], ["O", "2i", 0.2723, 0.1931, 0.2577], ["S", "2i", 0.0425, 0.8178, 0.8293], ["S", "2i", 0.2462, 0.9346, 0.0894]], "relaxed_in": "r²SCAN+rVV10", "starting_structure": "a measured one from the Crystallography Open Database"}, "ground_state": {"method": "r²SCAN+rVV10", "program": "our DFT code", "energy_above_hull_meV_per_atom": 173, "magnetic_order": "ferromagnetic", "kind_of_order_is_decided_in_this_method": false}, "notes_on_the_results": {"notes": ["The basins leave out 5% of the cell, where the density is under 0.001 electrons per bohr³.", "The remaining notes are on the crystal's structure and ground state.", "The magnetic order is undecided, since the lowest states are too close to rank with confidence. The spins lie 8.5 Å or more apart and hardly couple, so they would be paramagnetic at all but the lowest temperatures."]}, "run_times": {"this_property": ["Our DFT code, r²SCAN+rVV10 single point with Bader charges (77 atoms, 64 k-points, spin-polarised): 4.1 min on 16 vCPUs (AMD EPYC)."]}}